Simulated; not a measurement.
{"formula": "ZnSc3N2", "space_group": "P6_3/mmc", "property": "magnetic moments under pressure", "method": {"name": "r²SCAN, from cells of slightly less and more volume with the shape and atoms relaxed, at 0 K", "program": "dft", "known_error": "In our tests of r²SCAN on three strongly magnetic metals, the net moment's fall with pressure was within 12% of the measured one in two of them, but three times too small in YFe₂, and in 29 crystals whose d ln m/d ln V was 1 or more, another meta-GGA found no magnetic order in half, and typically differed by a factor of two in the rest."}, "caution": "The crystal's structure or ground state is in some doubt; see the notes after the results.", "values": {"log_moment_slope_with_log_volume": null, "hydrostatic_bulk_modulus_GPa": 122}, "structure": {"cell": {"a": 3.192, "c": 19.443}, "sites": [["Zn", "2b", 0, 0, 0.25], ["Sc", "2a", 0, 0, 0], ["Sc", "4f", "1/3", "2/3", 0.1299], ["N", "4f", "1/3", "2/3", 0.5684]], "relaxed_in": "r²SCAN", "starting_structure": "a calculated one from the Open Quantum Materials Database"}, "ground_state": {"method": "r²SCAN", "program": "dft", "energy_above_hull_meV_per_atom": 97, "magnetic_order": "ferromagnetic", "kind_of_order_is_decided_in_this_method": false}, "notes_on_the_results": {"notes": ["With 2% less and more volume (steps of 0.02 in ln V), and the shape and atoms relaxed, in the same magnetic order, the pressure changes by +2.56 and −2.33 GPa, which is a bulk modulus of 122 GPa. Each 1% of volume changes a by 0.28% and c by 0.43%.", "The moments are too weak for a slope, at 0.000 μB per atom. From the squeezed cell to the stretched one, the integral of the spin density's size is 0.000, 0.000 and 0.000 μB per atom.", "The remaining notes are on the crystal's structure and ground state.", "DFT often gives a metal weak moments that the real one lacks, so this one's may not be real."]}, "run_times": {"this_property": ["r²SCAN relaxation in a fixed cell, 5 runs (12 atoms, 768 k-points, spin-polarised): from 34 s (3 steps) to 1.8 min (5 steps) on 16 vCPUs (AMD EPYC), summing to 5.6 min."]}}